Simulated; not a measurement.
{"fragment": "cyclo[C(CH2CH3)CH2CH2CHCH]", "formula": "C7H11", "face": "Rh(111)", "about": "Part of a network of reactions for the thermal atomic layer deposition of Rh on itself. The slab was cut from the crystal at rev-vdW-DF2's lattice (a = 3.811 Å), and is 6.6 Å thick, with its lowest 50% of atoms held. In rev-vdW-DF2's tests of this slab with Cl, CO and an adatom, a finer k-mesh than the energies' moved an energy of adsorption by up to 0.01 eV (0.6%), a wider cell (where the site was the same) by 0.04 eV (2.1%), and more held layers by 0.06 eV (3.0%), where the percentages are of those energies' mean size. The clean slab has no moment in rev-vdW-DF2, but r²SCAN+rVV10 has a magnetic state that is 3 meV an atom lower, which isn't used.", "method": "Plane-wave PAW DFT. rev-vdW-DF2 made the structures and vibrations, from starts that learned potentials proposed, and r²SCAN+rVV10, optB88-vdW and RPBE are single points on those structures. optB88-vdW is close kin to rev-vdW-DF2, so their agreement shows little, and RPBE has no dispersion, so it binds large fragments too weakly. A star marks what is adsorbed. Each fragment is alone in its cell on a clean face, where a film that grows is crowded and rough. Energies are electronic, with no zero-point energy unless they say so. The slab is Rh64, with its lowest 32 atoms held, in a cell of 1.01 nm² by 25 Å, with a dipole correction. Its k-mesh is 2×2 shifted for structures and 3×3 shifted for energies, which are extrapolated from a Gaussian smearing of 0.2 eV. Each energy had a search for lower electronic states. rev-vdW-DF2's also tested for a magnet, and the other methods have spin only where it found one. Free molecules and solids were relaxed in rev-vdW-DF2 too, in cells and meshes of their own, and each method has one cutoff for them and the slab. Atoms count as bonded within 1.22 times the sum of their covalent radii plus 0.1 Å, and hollows of different stacking aren't told apart. Wavenumbers are with the slab held still, so by the reduced mass the stretch of a bond to one of its atoms is too low, by up to about half where that atom is much the lighter.", "search": "The learned potential PET-MAD relaxed 112 starts, which were made by docking it at random sites. It then tried 96 changes to the lowest. Another learned potential relaxed 144 more starts. DFT relaxed 5 of the proposed structures.", "known_errors": ["Against 9 binding energies of H, O and small molecules on Ru, Rh and Ir, derived from measurements, the mean absolute error was 0.33 eV (29% of the mean size) in rev-vdW-DF2, 0.49 (43%) in r²SCAN+rVV10, 0.33 (29%) in optB88-vdW and 0.29 (25%) in RPBE. In rev-vdW-DF2, all of them were too strong. RPBE's error is mostly that of NH₃ and two alkanes, which it binds too weakly or not at all. In rev-vdW-DF2, 7 differences between them of over 0.2 eV (0.61 on average) were 25% off, and 100% had the right sign. So rev-vdW-DF2 missed our pass mark (0.2 eV and 25%, with differences under 50% off and 85% right in sign). Trends between faces are barely tested. No measured case had a halogen, a precursor or a large ligand, or was on Mo or a compound.", "A random 75 early fragments were searched again, about three times as hard and from another seed. In rev-vdW-DF2 that found a state over 0.1 eV lower (3% of a mean formation energy) in 6 of them, by at most 0.8 eV. The larger ones among them had had about 50 to 65 starts on PET-MAD, where later ones have 112."], "first_starts_that_became_something_else_on_PET-MAD": {"cyclo[C(CH2CH3)CH2CH2CCH]* + H*": 3, "cyclo[C(CH2CH3)CCHCH2CH2]* + H*": 3}, "formation_energy_eV": {"reaction": "7 CH4(g) → cyclo[C(CH2CH3)CH2CH2CHCH]* + 8.5 H2(g)", "rev-vdW-DF2": 4.56, "r²SCAN+rVV10": 4.99, "optB88-vdW": 4.61, "RPBE": 7.34, "range": "2.78 eV, 52% of their mean size (0.43 eV without RPBE)", "signs": "agree"}, "in_rev-vdW-DF2": {"bonded": "C to 1 Rh (×2); C to 2 Rh", "bonds_to_the_slab_Å": {"C8–Rh(s)": [2.16], "C9–Rh(s)": [2.32, 2.47], "C11–Rh(s)": [2.1]}, "own_bonds_Å": {"C1–C5": 1.52, "C5–C8": 1.51, "C8–C9": 1.45, "C9–C11": 1.46, "C11–C13": 1.53, "C8–C16": 1.53, "C13–C16": 1.54}, "bader_charge_e": -0.09, "bader_charges_e": {"C1": 0.02, "C5": 0.05, "C8": -0.06, "C9": -0.15, "C11": -0.08, "C13": 0.02, "C16": 0.04}, "work_function_eV": {"clean": 5.43, "with_it": 4.29}, "d_band_centre_of_the_bonded_atoms_when_clean_eV": -1.77, "largest_move_of_a_slab_atom_Å": 0.19, "wavenumbers_cm-1": "57 78 88 130 158 196 211 237 251 308 405 414 500 584 696 730 748 800 825 887 908 936 957 960 1019 1028 1029 1081 1101 1168 1169 1205 1221 1249 1269 1293 1335 1353 1379 1395 1404 1416 1429 2553 2760 2764 2769 2871 2882 2959 2963 2966 3012 3016", "poses_and_their_eV_above_it_on_the_structures_mesh": [["C to 1 Rh (×2); C to 2 Rh", 0.0], ["C to 1 Rh (×2); C to 2 Rh", 0.04], ["C to 1 Rh (×2); C to 2 Rh", 0.06]], "structure_Å": "C1 0.00 0.00 3.17; H2 -0.20 1.01 3.57; H3 0.59 0.13 2.24; H4 0.66 -0.53 3.88; C5 -1.29 -0.76 2.93; H6 -1.98 -0.15 2.29; H7 -1.83 -0.88 3.89; C8 -1.13 -2.14 2.33; C9 -2.30 -2.92 1.97; H10 -3.32 -2.48 2.10; C11 -2.08 -4.35 2.14; H12 -2.89 -4.94 2.59; C13 -0.67 -4.52 2.72; H14 -0.67 -5.20 3.59; H15 0.05 -5.02 2.01; C16 -0.18 -3.09 3.07; H17 -0.30 -2.91 4.15; H18 0.88 -2.93 2.82; Rh(s) -0.96 -2.28 0.19; Rh(s) -3.70 -2.31 0.03; Rh(s) -2.29 -4.70 0.08"}, "run_times": ["a search for a fragment's poses with the learned potential PET-MAD (82 atoms): 661 s on 16 vCPUs (Intel Xeon).", "relaxations with a learned potential, and not DFT (82 atoms): 23 s on one shared H100.", "rev-vdW-DF2 relaxation of a slab, 6 runs (64 to 82 atoms): 27 to 372 s each on 16 vCPUs (AMD EPYC, Intel Xeon).", "rev-vdW-DF2 single point on a slab, with a search for lower electronic states, 3 runs (64 to 82 atoms): 18 to 294 s each on 16 vCPUs (AMD EPYC).", "r²SCAN+rVV10 single point on a slab, with a search for lower electronic states, 2 runs (64 to 82 atoms): 101 to 128 s each on 16 vCPUs (AMD EPYC).", "optB88-vdW single point on a slab, with a search for lower electronic states, 2 runs (64 to 82 atoms): 40 to 58 s each on 16 vCPUs (AMD EPYC).", "RPBE single point on a slab, with a search for lower electronic states, 2 runs (64 to 82 atoms): 29 to 45 s each on 16 vCPUs (AMD EPYC).", "rev-vdW-DF2 force constants of an adsorbate by finite differences in the DFT code, 3 runs (82 atoms): 493 to 1,450 s each on 16 vCPUs (AMD EPYC, Intel Xeon)."]}